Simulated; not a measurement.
{"formula": "Ba2Au3Ga", "space_group": "Fmmm", "property": "Bader charges", "method": {"name": "r²SCAN, with Bader's analysis of the density", "program": "our DFT code", "known_error": "In our tests on over 100 crystals, our DFT code's and VASP's mean charges of an element differed by 0.01 e in the median, and by about 0.3 e at most, in perchlorates, where our DFT code's match a calculation with all the electrons."}, "notes": ["A Bader charge is not an oxidation state: in a salt it's usually smaller, and in an alloy it also counts how the atoms share the space.", "Our own script averages the atoms' charges, and gives any maximum of the density on a bond between two like atoms of a non-metal or metalloid to those atoms.", "Electrons between the atoms, as in an electride, count as an atom's unless the density has a maximum there.", "The values leave out spin–orbit coupling."], "structure": {"cell": {"a": 8.865, "b": 9.476, "c": 16.211}, "sites": [["Ba", "8f", 0.25, 0.25, 0.25], ["Ba", "8g", 0.2408, 0, 0], ["Au", "8i", 0, 0, 0.1734], ["Au", "16m", 0, 0.2361, 0.413], ["Ga", "8i", 0, 0, 0.3335]], "relaxed_in": "r²SCAN", "starting_structure": "a calculated one from the Alexandria database"}, "values": {"mean_charges_e": {"Ba": 1.33, "Au": -0.89, "Ga": 0.01}, "mean_basin_volumes_Å3": {"Ba": 27.1, "Au": 31.1, "Ga": 22.8}}, "ground_state": {"method": "r²SCAN", "program": "our DFT code", "energy_above_hull_meV_per_atom": 44, "magnetic_order": "none"}, "notes_on_the_results": {"notes": ["The remaining notes are on the crystal's structure and ground state.", "Another structure of this formula, one from Alexandria in space group Pmm2, lies 15 meV per atom below the crystal."]}, "run_times": {"this_property": ["Our DFT code, r²SCAN single point with Bader charges (12 atoms, 256 k-points): 13 s on 16 vCPUs (AMD EPYC)."]}}